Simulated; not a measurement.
{"formula": "KAu(SO4)2", "space_group": "C2/c", "property": "band gap under pressure", "method": {"name": "r²SCAN, from cells of slightly less and more volume with the shape and atoms relaxed, at 0 K", "program": "dft", "known_error": "In our tests of r²SCAN on nine mostly stiff crystals without moments, the gap's dE/d ln V was on average 1.0 eV from the measured one and its dE/dP 7 meV per GPa, though a soft crystal's error per GPa can be many times that."}, "notes": ["The slopes leave out spin–orbit coupling, which can change them.", "The remaining notes are on the crystal's structure and ground state.", "In our tests on compounds of Rh, Ir, Pd, Pt or Au with oxygen or a halogen, the gap in r²SCAN was typically 30 to 50% narrower than HSE06's, which may itself be too wide."], "caution": "Some of these results are doubtful; see the notes after them.", "structure": {"cell": {"a": 11.157, "b": 7.267, "c": 9.462, "beta": 118.41}, "sites": [["K", "4e", 0, 0.4759, 0.25], ["Au", "4a", 0, 0, 0], ["S", "8f", 0.199, 0.0174, 0.861], ["O", "8f", 0.1142, 0.112, 0.2171], ["O", "8f", 0.1479, 0.2017, 0.8207], ["O", "8f", 0.1581, 0.4881, 0.5844], ["O", "8f", 0.1731, 0.064, 0.495]], "relaxed_in": "r²SCAN", "starting_structure": "a measured one from the Crystallography Open Database"}, "values": {"gap_slope_with_pressure_meV_per_GPa": -2.6, "gap_slope_with_log_volume_eV": 0.06, "least_direct_gap_slope_with_log_volume_eV": -0.35, "hydrostatic_bulk_modulus_GPa": 21.8}, "ground_state": {"method": "r²SCAN", "program": "dft", "energy_above_hull_meV_per_atom": 0, "band_gap_eV": 1.92, "band_gap_with_spin_orbit_eV": 1.97, "magnetic_order": "none"}, "notes_on_the_results": {"notes": ["With 2% less and more volume (steps of 0.02 in ln V), and the shape and atoms relaxed, the pressure changes by +0.48 and −0.39 GPa, which is a bulk modulus of 21.8 GPa. Each 1% of volume changes a by 0.25%, b by 0.62% and c by 0.09%, and the angles too.", "The r²SCAN gap changes by −1 meV when squeezed and by +1 meV when stretched, so dE/d ln V is 0.06 eV and dE/dP is −2.6 meV per GPa.", "The least direct gap changes by +8 meV when squeezed and by −6 meV when stretched, so its dE/d ln V is −0.35 eV and its dE/dP is 16.0 meV per GPa.", "A slope of under 1 eV in the volume is within the method's error, so even its sign is unsure."]}, "run_times": {"this_property": ["r²SCAN relaxation in a fixed cell, 7 runs (24 atoms, 128 k-points): from 14 s (1 step) to 39 s (9 steps) on 16 vCPUs (AMD EPYC), summing to 3.2 min.", "r²SCAN single point with band energies, 3 runs (24 atoms, 36 k-points, bands at 57 k-points): 9 to 12 s each on 16 vCPUs (AMD EPYC), summing to 31 s.", "Together these used 60 vCPU-minutes."]}}